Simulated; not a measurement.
{"formula": "PbInSe2", "space_group": "Cm", "property": "Bader charges", "method": {"name": "r²SCAN+rVV10, with Bader's analysis of the density", "program": "our DFT code", "known_error": "In our tests on over 100 crystals, our DFT code's and VASP's mean charges of an element differed by 0.01 e in the median, and by about 0.3 e at most, in perchlorates, where our DFT code's match a calculation with all the electrons."}, "notes": ["Sites are numbered by element in the order of the structure's list, and are given only where an element's atoms differ by 0.05 e or more.", "A Bader charge is not an oxidation state: in a salt it's usually smaller, and in an alloy it also counts how the atoms share the space.", "Our own script averages the atoms' charges, and gives any maximum of the density on a bond between two like atoms of a non-metal or metalloid to those atoms.", "The values leave out spin–orbit coupling.", "The remaining notes are on the crystal's structure and ground state.", "The ground state's two gaps alone don't show whether spin–orbit coupling has inverted the bands.", "Without spin–orbit coupling, the gap in r²SCAN+rVV10 of a compound of Pb, Bi or Po can be far wider than the real one, as it is in PbTe and Bi₂Te₃.", "With spin–orbit coupling a gap in r²SCAN+rVV10 is usually too narrow, unless the bands are inverted, so it needn't be nearer the real one than the gap without."], "values": {"mean_charges_e": {"Pb": 0.85, "In": 0.86, "Se": -0.86}, "charges_of_unlike_sites_e": {"Pb1": 0.79, "Pb2": 0.92, "In1": 1.09, "In2": 0.64, "Se1": -0.87, "Se2": -0.82, "Se3": -0.88, "Se4": -0.86}, "mean_basin_volumes_Å3": {"Pb": 27.6, "In": 22.9, "Se": 33.5}}, "structure": {"cell": {"a": 14.584, "b": 4.182, "c": 9.983, "beta": 129.58}, "sites": [["Pb", "2a", 0, 0, 0], ["Pb", "2a", 0.4095, 0, 0.3773], ["In", "2a", 0.1639, 0, 0.7858], ["In", "2a", 0.7892, 0, 0.6046], ["Se", "2a", 0.1263, 0, 0.4946], ["Se", "2a", 0.3863, 0, 0.0497], ["Se", "2a", 0.5498, 0, 0.7779], ["Se", "2a", 0.7461, 0, 0.3011]], "relaxed_in": "r²SCAN+rVV10", "starting_structure": "a calculated one from the Alexandria database"}, "ground_state": {"method": "r²SCAN+rVV10", "program": "our DFT code", "energy_above_hull_meV_per_atom": 46, "magnetic_order": "none"}, "run_times": {"this_property": ["Our DFT code, r²SCAN+rVV10 single point with Bader charges (8 atoms, 180 k-points): 26 s on 4 vCPUs (AMD EPYC)."]}}